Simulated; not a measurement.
{"series": "RhF5* → RhF4* + F*, on the clean faces of conductors", "what_changes": "the face", "about": "These values are gathered from the members' own records, and the series may have further members that aren't given here. A pair of members is compared in the methods that have both. The methods disagree on it if two put it in opposite orders, each by more than any stated margin, and it's otherwise too close to tell if one is within that margin. Signs are counted likewise. A percentage is null where the mean size is within the margin. Agreement between methods doesn't show that they're right.", "quantities": [{"quantity": "the reaction's energy, in eV", "methods_and_checks": ["Plane-wave PAW DFT. rev-vdW-DF2 made the structures and vibrations, from starts that learned potentials proposed, and r²SCAN+rVV10, optB88-vdW and RPBE are single points on those structures. optB88-vdW is close kin to rev-vdW-DF2, so their agreement shows little, and RPBE has no dispersion, so it binds large fragments too weakly. A star marks what is adsorbed. Each fragment is alone in its cell on a clean face, where a film that grows is crowded and rough. Energies are electronic, with no zero-point energy unless they say so. Against 9 binding energies of H, O and small molecules on Ru, Rh and Ir, derived from measurements, the mean absolute error was 0.33 eV (29% of the mean size) in rev-vdW-DF2, 0.49 (43%) in r²SCAN+rVV10, 0.33 (29%) in optB88-vdW and 0.29 (25%) in RPBE. In rev-vdW-DF2, all of them were too strong. RPBE's error is mostly that of NH₃ and two alkanes, which it binds too weakly or not at all. In rev-vdW-DF2, 7 differences between them of over 0.2 eV (0.61 on average) were 25% off, and 100% had the right sign. So rev-vdW-DF2 missed our pass mark (0.2 eV and 25%, with differences under 50% off and 85% right in sign). Trends between faces are barely tested. No measured case had a halogen, a precursor or a large ligand, or was on Mo or a compound. In all 26 whole reactions that were checked against tabulated enthalpies (of metal halides, carbonyls and RuO₄), all four methods put the way from the gaseous precursor to the film too far uphill, by a mean 1.6 to 1.9 eV a molecule (47% to 57% of the mean size). Their spread doesn't show this error, and how it's shared among the steps is unknown."], "members": [{"member": "MnP-type RhSi(011)", "rev-vdW-DF2": -2.28, "r²SCAN+rVV10": -2.4, "optB88-vdW": -2.3, "RPBE": -2.24}, {"member": "Rh(111)", "rev-vdW-DF2": -0.68, "r²SCAN+rVV10": -0.82, "optB88-vdW": -0.74, "RPBE": -0.53}, {"member": "RhAl(110)", "rev-vdW-DF2": -1.76, "r²SCAN+rVV10": -1.57, "optB88-vdW": -1.79, "RPBE": -1.5}], "agreement": {"margin": 0.05, "all methods but RPBE": {"on_each_member's_sign": {"agree": 3, "disagree": 0}, "on_each_pair's_order": {"agree": 3, "disagree": 0}}, "all methods": {"on_each_member's_sign": {"agree": 3, "disagree": 0}, "on_each_pair's_order": {"agree": 3, "disagree": 0}}, "r²SCAN+rVV10 against rev-vdW-DF2": {"on_each_member's_sign": {"agree": 3, "disagree": 0}, "on_each_pair's_order": {"agree": 3, "disagree": 0}, "mean_difference": -0.0233, "mean_absolute_difference_as_percent_of_the_mean_size": 9.5, "mean_absolute_difference_in_changes_between_members_as_percent_of_their_mean_size": 20.6}, "optB88-vdW against rev-vdW-DF2": {"on_each_member's_sign": {"agree": 3, "disagree": 0}, "on_each_pair's_order": {"agree": 3, "disagree": 0}, "mean_difference": -0.0367, "mean_absolute_difference_as_percent_of_the_mean_size": 2.3, "mean_absolute_difference_in_changes_between_members_as_percent_of_their_mean_size": 2.5}, "RPBE against rev-vdW-DF2": {"on_each_member's_sign": {"agree": 3, "disagree": 0}, "on_each_pair's_order": {"agree": 3, "disagree": 0}, "mean_difference": 0.15, "mean_absolute_difference_as_percent_of_the_mean_size": 9.5, "mean_absolute_difference_in_changes_between_members_as_percent_of_their_mean_size": 13.8}}}, {"quantity": "the barrier, as the rise from the reactants to the highest of them, the top and the products, in eV", "methods_and_checks": ["Plane-wave PAW DFT. rev-vdW-DF2 made the structures and vibrations, from starts that learned potentials proposed, and r²SCAN+rVV10, optB88-vdW and RPBE are single points on those structures. optB88-vdW is close kin to rev-vdW-DF2, so their agreement shows little, and RPBE has no dispersion, so it binds large fragments too weakly. A star marks what is adsorbed. Each fragment is alone in its cell on a clean face, where a film that grows is crowded and rough. Energies are electronic, with no zero-point energy unless they say so. Against 15 barriers of small molecules on Ru, Rh, Ir and NiAl, derived from measurements (three are those of functionals that match molecular beams, one of them RPBE), the mean absolute error was 0.41 eV (46% of the mean size) in rev-vdW-DF2, 0.50 (55%) in r²SCAN+rVV10, 0.35 (39%) in optB88-vdW and 0.16 (18%) in RPBE. On average rev-vdW-DF2 put the 7 from the gas 0.56 eV (77%) too low, the 5 splittings on the surface 0.29 eV (31%) too low and the 3 recombinations 0.28 eV (22%) too high. In rev-vdW-DF2, 29 differences between them of over 0.2 eV (0.87 on average) were 58% off, and 86% had the right sign. So rev-vdW-DF2 missed our pass mark (0.2 eV and 25%, with differences under 50% off and 85% right in sign). RPBE met it. Trends between faces are barely tested. No measured case had a halogen, a precursor or a large ligand, or was on Mo or a silicide. In all 26 whole reactions that were checked against tabulated enthalpies (of metal halides, carbonyls and RuO₄), all four methods put the way from the gaseous precursor to the film too far uphill, by a mean 1.6 to 1.9 eV a molecule (47% to 57% of the mean size). Their spread doesn't show this error, and how it's shared among the steps is unknown."], "members": [{"member": "MnP-type RhSi(011)", "note": "The saddle's mode hardly changes the reacting Rh–F distance, so it's mainly another motion, such as a turn, a slide or an approach to the slab. Further bonds part past its top.", "rev-vdW-DF2": 0.07, "r²SCAN+rVV10": 0.14, "optB88-vdW": 0.06, "RPBE": 0.08}, {"member": "Rh(111)", "rev-vdW-DF2": 0.43, "r²SCAN+rVV10": 0.48, "optB88-vdW": 0.42, "RPBE": 0.44}, {"member": "RhAl(110)", "rev-vdW-DF2": 0.02, "r²SCAN+rVV10": 0.08, "optB88-vdW": 0.02, "RPBE": 0.04}], "agreement": {"margin": 0.05, "all methods but RPBE": {"on_each_member's_sign": {"agree": 2, "disagree": 0, "too_close_to_tell": 1}, "on_each_pair's_order": {"agree": 2, "disagree": 0, "too_close_to_tell": 1}}, "all methods": {"on_each_member's_sign": {"agree": 2, "disagree": 0, "too_close_to_tell": 1}, "on_each_pair's_order": {"agree": 2, "disagree": 0, "too_close_to_tell": 1}}, "r²SCAN+rVV10 against rev-vdW-DF2": {"on_each_member's_sign": {"agree": 2, "disagree": 0, "too_close_to_tell": 1}, "on_each_pair's_order": {"agree": 2, "disagree": 0, "too_close_to_tell": 1}, "mean_difference": 0.06, "mean_absolute_difference_as_percent_of_the_mean_size": 34.6, "mean_absolute_difference_in_changes_between_members_as_percent_of_their_mean_size": 4.9}, "optB88-vdW against rev-vdW-DF2": {"on_each_member's_sign": {"agree": 2, "disagree": 0, "too_close_to_tell": 1}, "on_each_pair's_order": {"agree": 2, "disagree": 0, "too_close_to_tell": 1}, "mean_difference": -0.00667, "mean_absolute_difference_as_percent_of_the_mean_size": 3.8, "mean_absolute_difference_in_changes_between_members_as_percent_of_their_mean_size": 2.4}, "RPBE against rev-vdW-DF2": {"on_each_member's_sign": {"agree": 2, "disagree": 0, "too_close_to_tell": 1}, "on_each_pair's_order": {"agree": 2, "disagree": 0, "too_close_to_tell": 1}, "mean_difference": 0.0133, "mean_absolute_difference_as_percent_of_the_mean_size": 7.7, "mean_absolute_difference_in_changes_between_members_as_percent_of_their_mean_size": 2.4}}}]}